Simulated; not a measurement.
{"series": "Cl atoms in place of O in amorphous In–Ga–Zn oxide (In:Ga:Zn = 3:1:1)", "what_changes": "the site, named by the metals about the O that was taken out", "about": "These values are gathered from the members' own records, and the series may have further members that aren't given here. A pair of members is compared in the methods that have both. The methods disagree on it if two put it in opposite orders, each by more than any stated margin, and it's otherwise too close to tell if one is within that margin. Signs are counted likewise. A percentage is null where the mean size is within the margin. Agreement between methods doesn't show that they're right.", "quantities": [{"quantity": "the level (+1/−1) from the conduction edge, in eV", "methods_and_checks": ["Plane-wave PAW DFT in our DFT code, in periodic amorphous cells of about 72 metal atoms that a learned potential quenched and r²SCAN relaxed. r²SCAN found the structures, and the hybrids are single points there. DD-PBE0 has 1/ε∞ of exact exchange, and HISS is a double range-separated hybrid. Each site is an O that was chosen at random, apart from its cell's others. \"HSE06, relaxed\" is no single point, but has each structure converged again in HSE06. At each charge DFT relaxed starting structures about the site. Where a first round of those gave a form of the wanted sort, with an even number of electrons, a learned potential proposed more. The lowest form of that sort was taken, which needn't be the lowest in the cell. Where hops were searched, it then settled, step by step, into any lower minimum that it reaches with its charge kept, either over less than 0.2 eV or, if that minimum is no hop away, by a way no higher than its lowest hop. The film wasn't annealed about it. At +1 it's the ion Cl⁻ at the chosen O's site, or within 2.5 Å of it. At −1, r²SCAN searched for a form that traps two further electrons on metals, of which one lies within 4.2 Å of that site or of the ion. Where there is none, or the level (+1/−1) lies over the conduction edge, it's a shallow donor as far as this search shows, and any such trap is at most metastable. Its starts had the ion at or beside its site, so that form and level are for an ion that has had no time to diffuse away. Parting into a neutral vacancy and a distant ion is often lower, and is estimated apart, where both were calculated. That adds the vacancy's formation energy to that of the added ion that is its cell's lowest in r²SCAN, with no interaction or barrier. Charge 0 wasn't searched, since all three traps of one electron that we tested gave it to the band in a larger cell. A formation energy has the Fermi level at the same method's conduction edge, counts Cl from ½Cl₂ and O from ½O₂ at rest, and has Kumagai and Oba's correction for a charge's images. A level (q/q′) is the Fermi level at which those charges' lowest forms tie. Unless they say otherwise, levels are counted from the same method's conduction edge in the perfect cell, with its atoms at rest, so a positive one is in the band. The valence edge is that cell's highest filled level, and a level under it means that the holes would rather be in the band. Two charges' forms may lie at different places, and what is calculated from both then includes the energy of that move. A site that has no such form, as one that traps nothing, has no value. At 30 sites of ten such defects in three compositions, r²SCAN's search was repeated with up to twice the starts and other random shakes. Of their 55 forms, 51 kept their energy within 0.05 eV. The other four differed by 0.3 to 0.5 eV (20 to 35% of r²SCAN's mean gap), two each way, so a search can miss a lower form. The two that fell were among the five traps beside F or Cl, so the level (+1/−1) may well be too high, there by 0.15 eV. In cells four times as large, relaxed again in r²SCAN at the lower cutoff and with no new search, 55 formation energies moved by 0.13 eV, and 39 levels by 0.12 (root mean squares; both about 9% of that gap). Those of charged added O, of two holes and of two trapped electrons moved by up to 0.5. At the same structures, 16 r²SCAN levels differed in VASP by 0.04 eV, and 47 formation energies by 0.08 (root mean squares; 3 and 6% of that gap). At 15 sites this defect's formation energy at +1 was higher there, by 0.13 eV (9%) on average, for a reason that we haven't traced. From each method's conduction edge, 27 two-electron levels of added O, and of N, F or Cl in an O's place, lay on average 0.60 eV higher in r²SCAN than in the RPA with G₀W₀'s edge, and 0.42 higher in HSE06 (20 and 14% of G₀W₀'s gap). DD-PBE0's and HISS's differed from the RPA's by 2 and 4% of it (root mean squares). No energy or level of this defect in an amorphous film was compared with a measurement, so those and their trends with composition are unchecked. In crystals, the enthalpies of making ZnCl₂, GaCl₃ and InCl₃ from their metals' oxides and Cl₂, with O₂ given off, were compared with measured ones, at 298 K and with r²SCAN's harmonic modes. HSE06's were 0.06 eV off for each Cl (a root mean square; 25% of these small enthalpies), within our bar of 0.2 eV, r²SCAN's 28%, DD-PBE0's 24% and HISS's 9%. HSE06's changes between metals were off by 12% of the measured changes, within our bar of 50%. None has dispersion, which would lower these open crystals, so errors may cancel there. HSE06's gap of amorphous InGaZnO₄ is 21% under measured ones, and DD-PBE0's and HISS's are 8 to 9% over."], "members": [{"member": "cell 1, site 124 (In3)", "note": "A form of it settled lower while its hops were searched.", "r²SCAN": 0.77, "HSE06": 0.69, "DD-PBE0": 0.36, "HISS": 0.53, "HSE06, relaxed": 0.66}, {"member": "cell 2, site 159 (In2Zn2)", "note": "r²SCAN found no trap at it."}, {"member": "cell 3, site 136 (In3Ga)", "note": "r²SCAN found no trap at it."}, {"member": "cell 4, site 144 (InZn3)", "note": "One of its forms is shallow in r²SCAN.", "HSE06": 0.89, "DD-PBE0": 0.57, "HISS": 0.67, "HSE06, relaxed": 0.84}, {"member": "cell 5, site 107 (In3Zn)", "note": "Its charges' forms lie 2.1 Å apart. A form of it settled lower while its hops were searched. One of its forms is shallow in r²SCAN.", "HSE06": 1.07, "DD-PBE0": 0.75, "HISS": 0.91, "HSE06, relaxed": 1.03}, {"member": "cell 6, site 84 (In4)", "note": "r²SCAN found no trap at it."}, {"member": "cell 7, site 113 (In2Ga)", "note": "A form of it settled lower while its hops were searched. One of its forms is shallow in r²SCAN.", "HSE06": 1.41, "DD-PBE0": 1.09, "HISS": 1.21, "HSE06, relaxed": 1.37}, {"member": "cell 8, site 148 (InGa2)", "note": "One of its forms is shallow in r²SCAN.", "HSE06": 1.6, "DD-PBE0": 1.28, "HISS": 1.41, "HSE06, relaxed": 1.57}]}, {"quantity": "the formation energy at charge +1, in eV", "methods_and_checks": ["Plane-wave PAW DFT in our DFT code, in periodic amorphous cells of about 72 metal atoms that a learned potential quenched and r²SCAN relaxed. r²SCAN found the structures, and the hybrids are single points there. DD-PBE0 has 1/ε∞ of exact exchange, and HISS is a double range-separated hybrid. Each site is an O that was chosen at random, apart from its cell's others. \"HSE06, relaxed\" is no single point, but has each structure converged again in HSE06. At each charge DFT relaxed starting structures about the site. Where a first round of those gave a form of the wanted sort, with an even number of electrons, a learned potential proposed more. The lowest form of that sort was taken, which needn't be the lowest in the cell. Where hops were searched, it then settled, step by step, into any lower minimum that it reaches with its charge kept, either over less than 0.2 eV or, if that minimum is no hop away, by a way no higher than its lowest hop. The film wasn't annealed about it. At +1 it's the ion Cl⁻ at the chosen O's site, or within 2.5 Å of it. At −1, r²SCAN searched for a form that traps two further electrons on metals, of which one lies within 4.2 Å of that site or of the ion. Where there is none, or the level (+1/−1) lies over the conduction edge, it's a shallow donor as far as this search shows, and any such trap is at most metastable. Its starts had the ion at or beside its site, so that form and level are for an ion that has had no time to diffuse away. Parting into a neutral vacancy and a distant ion is often lower, and is estimated apart, where both were calculated. That adds the vacancy's formation energy to that of the added ion that is its cell's lowest in r²SCAN, with no interaction or barrier. Charge 0 wasn't searched, since all three traps of one electron that we tested gave it to the band in a larger cell. A formation energy has the Fermi level at the same method's conduction edge, counts Cl from ½Cl₂ and O from ½O₂ at rest, and has Kumagai and Oba's correction for a charge's images. A level (q/q′) is the Fermi level at which those charges' lowest forms tie. Unless they say otherwise, levels are counted from the same method's conduction edge in the perfect cell, with its atoms at rest, so a positive one is in the band. The valence edge is that cell's highest filled level, and a level under it means that the holes would rather be in the band. Two charges' forms may lie at different places, and what is calculated from both then includes the energy of that move. A site that has no such form, as one that traps nothing, has no value. At 30 sites of ten such defects in three compositions, r²SCAN's search was repeated with up to twice the starts and other random shakes. Of their 55 forms, 51 kept their energy within 0.05 eV. The other four differed by 0.3 to 0.5 eV (20 to 35% of r²SCAN's mean gap), two each way, so a search can miss a lower form. The two that fell were among the five traps beside F or Cl, so the level (+1/−1) may well be too high, there by 0.15 eV. In cells four times as large, relaxed again in r²SCAN at the lower cutoff and with no new search, 55 formation energies moved by 0.13 eV, and 39 levels by 0.12 (root mean squares; both about 9% of that gap). Those of charged added O, of two holes and of two trapped electrons moved by up to 0.5. At the same structures, 16 r²SCAN levels differed in VASP by 0.04 eV, and 47 formation energies by 0.08 (root mean squares; 3 and 6% of that gap). At 15 sites this defect's formation energy at +1 was higher there, by 0.13 eV (9%) on average, for a reason that we haven't traced. From each method's conduction edge, 27 two-electron levels of added O, and of N, F or Cl in an O's place, lay on average 0.60 eV higher in r²SCAN than in the RPA with G₀W₀'s edge, and 0.42 higher in HSE06 (20 and 14% of G₀W₀'s gap). DD-PBE0's and HISS's differed from the RPA's by 2 and 4% of it (root mean squares). No energy or level of this defect in an amorphous film was compared with a measurement, so those and their trends with composition are unchecked. In crystals, the enthalpies of making ZnCl₂, GaCl₃ and InCl₃ from their metals' oxides and Cl₂, with O₂ given off, were compared with measured ones, at 298 K and with r²SCAN's harmonic modes. HSE06's were 0.06 eV off for each Cl (a root mean square; 25% of these small enthalpies), within our bar of 0.2 eV, r²SCAN's 28%, DD-PBE0's 24% and HISS's 9%. HSE06's changes between metals were off by 12% of the measured changes, within our bar of 50%. None has dispersion, which would lower these open crystals, so errors may cancel there. HSE06's gap of amorphous InGaZnO₄ is 21% under measured ones, and DD-PBE0's and HISS's are 8 to 9% over."], "members": [{"member": "cell 1, site 124 (In3)", "note": "Its own metals are In2. A form of it settled lower while its hops were searched.", "r²SCAN": 0.75, "HSE06": 0.78, "DD-PBE0": 1.09, "HISS": 0.84, "HSE06, relaxed": 0.81}, {"member": "cell 2, site 159 (In2Zn2)", "note": "r²SCAN found no trap for further electrons at it.", "r²SCAN": 1.25, "HSE06": 1.47, "DD-PBE0": 1.8, "HISS": 1.84, "HSE06, relaxed": 1.52}, {"member": "cell 3, site 136 (In3Ga)", "note": "r²SCAN found no trap for further electrons at it.", "r²SCAN": 2.34, "HSE06": 2.55, "DD-PBE0": 2.89, "HISS": 3.04, "HSE06, relaxed": 2.61}, {"member": "cell 4, site 144 (InZn3)", "note": "Its own metals are InZn2.", "r²SCAN": 0.76, "HSE06": 0.96, "DD-PBE0": 1.28, "HISS": 1.28, "HSE06, relaxed": 1.01}, {"member": "cell 5, site 107 (In3Zn)", "note": "Its own metals are In2Zn2. A form of it settled lower while its hops were searched.", "r²SCAN": 1.68, "HSE06": 2.04, "DD-PBE0": 2.38, "HISS": 2.59, "HSE06, relaxed": 2.07}, {"member": "cell 6, site 84 (In4)", "note": "r²SCAN found no trap for further electrons at it. A form of it settled lower while its hops were searched.", "r²SCAN": 0.6, "HSE06": 0.99, "DD-PBE0": 1.33, "HISS": 1.64, "HSE06, relaxed": 1.02}, {"member": "cell 7, site 113 (In2Ga)", "note": "Its own metals are InGa. A form of it settled lower while its hops were searched.", "r²SCAN": 0.6, "HSE06": 0.66, "DD-PBE0": 0.96, "HISS": 0.84, "HSE06, relaxed": 0.69}, {"member": "cell 8, site 148 (InGa2)", "r²SCAN": 0.48, "HSE06": 0.72, "HISS": 1.09, "HSE06, relaxed": 0.73}]}, {"quantity": "the formation energy at charge −1, in eV", "methods_and_checks": ["Plane-wave PAW DFT in our DFT code, in periodic amorphous cells of about 72 metal atoms that a learned potential quenched and r²SCAN relaxed. r²SCAN found the structures, and the hybrids are single points there. DD-PBE0 has 1/ε∞ of exact exchange, and HISS is a double range-separated hybrid. Each site is an O that was chosen at random, apart from its cell's others. \"HSE06, relaxed\" is no single point, but has each structure converged again in HSE06. At each charge DFT relaxed starting structures about the site. Where a first round of those gave a form of the wanted sort, with an even number of electrons, a learned potential proposed more. The lowest form of that sort was taken, which needn't be the lowest in the cell. Where hops were searched, it then settled, step by step, into any lower minimum that it reaches with its charge kept, either over less than 0.2 eV or, if that minimum is no hop away, by a way no higher than its lowest hop. The film wasn't annealed about it. At +1 it's the ion Cl⁻ at the chosen O's site, or within 2.5 Å of it. At −1, r²SCAN searched for a form that traps two further electrons on metals, of which one lies within 4.2 Å of that site or of the ion. Where there is none, or the level (+1/−1) lies over the conduction edge, it's a shallow donor as far as this search shows, and any such trap is at most metastable. Its starts had the ion at or beside its site, so that form and level are for an ion that has had no time to diffuse away. Parting into a neutral vacancy and a distant ion is often lower, and is estimated apart, where both were calculated. That adds the vacancy's formation energy to that of the added ion that is its cell's lowest in r²SCAN, with no interaction or barrier. Charge 0 wasn't searched, since all three traps of one electron that we tested gave it to the band in a larger cell. A formation energy has the Fermi level at the same method's conduction edge, counts Cl from ½Cl₂ and O from ½O₂ at rest, and has Kumagai and Oba's correction for a charge's images. A level (q/q′) is the Fermi level at which those charges' lowest forms tie. Unless they say otherwise, levels are counted from the same method's conduction edge in the perfect cell, with its atoms at rest, so a positive one is in the band. The valence edge is that cell's highest filled level, and a level under it means that the holes would rather be in the band. Two charges' forms may lie at different places, and what is calculated from both then includes the energy of that move. A site that has no such form, as one that traps nothing, has no value. At 30 sites of ten such defects in three compositions, r²SCAN's search was repeated with up to twice the starts and other random shakes. Of their 55 forms, 51 kept their energy within 0.05 eV. The other four differed by 0.3 to 0.5 eV (20 to 35% of r²SCAN's mean gap), two each way, so a search can miss a lower form. The two that fell were among the five traps beside F or Cl, so the level (+1/−1) may well be too high, there by 0.15 eV. In cells four times as large, relaxed again in r²SCAN at the lower cutoff and with no new search, 55 formation energies moved by 0.13 eV, and 39 levels by 0.12 (root mean squares; both about 9% of that gap). Those of charged added O, of two holes and of two trapped electrons moved by up to 0.5. At the same structures, 16 r²SCAN levels differed in VASP by 0.04 eV, and 47 formation energies by 0.08 (root mean squares; 3 and 6% of that gap). At 15 sites this defect's formation energy at +1 was higher there, by 0.13 eV (9%) on average, for a reason that we haven't traced. From each method's conduction edge, 27 two-electron levels of added O, and of N, F or Cl in an O's place, lay on average 0.60 eV higher in r²SCAN than in the RPA with G₀W₀'s edge, and 0.42 higher in HSE06 (20 and 14% of G₀W₀'s gap). DD-PBE0's and HISS's differed from the RPA's by 2 and 4% of it (root mean squares). No energy or level of this defect in an amorphous film was compared with a measurement, so those and their trends with composition are unchecked. In crystals, the enthalpies of making ZnCl₂, GaCl₃ and InCl₃ from their metals' oxides and Cl₂, with O₂ given off, were compared with measured ones, at 298 K and with r²SCAN's harmonic modes. HSE06's were 0.06 eV off for each Cl (a root mean square; 25% of these small enthalpies), within our bar of 0.2 eV, r²SCAN's 28%, DD-PBE0's 24% and HISS's 9%. HSE06's changes between metals were off by 12% of the measured changes, within our bar of 50%. None has dispersion, which would lower these open crystals, so errors may cancel there. HSE06's gap of amorphous InGaZnO₄ is 21% under measured ones, and DD-PBE0's and HISS's are 8 to 9% over."], "members": [{"member": "cell 1, site 124 (In3)", "note": "Its own metals are In2.", "r²SCAN": 2.29, "HSE06": 2.16, "DD-PBE0": 1.81, "HISS": 1.9, "HSE06, relaxed": 2.14}, {"member": "cell 4, site 144 (InZn3)", "note": "Its own metals are InGaZn. One of its forms is shallow in r²SCAN.", "HSE06": 2.74, "DD-PBE0": 2.41, "HISS": 2.63, "HSE06, relaxed": 2.69}, {"member": "cell 5, site 107 (In3Zn)", "note": "Its own metals are In2Zn. One of its forms is shallow in r²SCAN.", "HSE06": 4.18, "DD-PBE0": 3.88, "HISS": 4.41, "HSE06, relaxed": 4.12}, {"member": "cell 7, site 113 (In2Ga)", "note": "Its own metals are InGaZn. One of its forms is shallow in r²SCAN.", "HSE06": 3.49, "DD-PBE0": 3.15, "HISS": 3.25, "HSE06, relaxed": 3.44}, {"member": "cell 8, site 148 (InGa2)", "note": "One of its forms is shallow in r²SCAN.", "HSE06": 3.92, "DD-PBE0": 3.6, "HISS": 3.91, "HSE06, relaxed": 3.87}]}, {"quantity": "the Fermi level at which the ion at charge +1 would take two electrons and part into a neutral vacancy and a distant ion, from the conduction edge, in eV", "methods_and_checks": ["Plane-wave PAW DFT in our DFT code, in periodic amorphous cells of about 72 metal atoms that a learned potential quenched and r²SCAN relaxed. r²SCAN found the structures, and the hybrids are single points there. DD-PBE0 has 1/ε∞ of exact exchange, and HISS is a double range-separated hybrid. Each site is an O that was chosen at random, apart from its cell's others. \"HSE06, relaxed\" is no single point, but has each structure converged again in HSE06. At each charge DFT relaxed starting structures about the site. Where a first round of those gave a form of the wanted sort, with an even number of electrons, a learned potential proposed more. The lowest form of that sort was taken, which needn't be the lowest in the cell. Where hops were searched, it then settled, step by step, into any lower minimum that it reaches with its charge kept, either over less than 0.2 eV or, if that minimum is no hop away, by a way no higher than its lowest hop. The film wasn't annealed about it. At +1 it's the ion Cl⁻ at the chosen O's site, or within 2.5 Å of it. At −1, r²SCAN searched for a form that traps two further electrons on metals, of which one lies within 4.2 Å of that site or of the ion. Where there is none, or the level (+1/−1) lies over the conduction edge, it's a shallow donor as far as this search shows, and any such trap is at most metastable. Its starts had the ion at or beside its site, so that form and level are for an ion that has had no time to diffuse away. Parting into a neutral vacancy and a distant ion is often lower, and is estimated apart, where both were calculated. That adds the vacancy's formation energy to that of the added ion that is its cell's lowest in r²SCAN, with no interaction or barrier. Charge 0 wasn't searched, since all three traps of one electron that we tested gave it to the band in a larger cell. A formation energy has the Fermi level at the same method's conduction edge, counts Cl from ½Cl₂ and O from ½O₂ at rest, and has Kumagai and Oba's correction for a charge's images. A level (q/q′) is the Fermi level at which those charges' lowest forms tie. Unless they say otherwise, levels are counted from the same method's conduction edge in the perfect cell, with its atoms at rest, so a positive one is in the band. The valence edge is that cell's highest filled level, and a level under it means that the holes would rather be in the band. Two charges' forms may lie at different places, and what is calculated from both then includes the energy of that move. A site that has no such form, as one that traps nothing, has no value. At 30 sites of ten such defects in three compositions, r²SCAN's search was repeated with up to twice the starts and other random shakes. Of their 55 forms, 51 kept their energy within 0.05 eV. The other four differed by 0.3 to 0.5 eV (20 to 35% of r²SCAN's mean gap), two each way, so a search can miss a lower form. The two that fell were among the five traps beside F or Cl, so the level (+1/−1) may well be too high, there by 0.15 eV. In cells four times as large, relaxed again in r²SCAN at the lower cutoff and with no new search, 55 formation energies moved by 0.13 eV, and 39 levels by 0.12 (root mean squares; both about 9% of that gap). Those of charged added O, of two holes and of two trapped electrons moved by up to 0.5. At the same structures, 16 r²SCAN levels differed in VASP by 0.04 eV, and 47 formation energies by 0.08 (root mean squares; 3 and 6% of that gap). At 15 sites this defect's formation energy at +1 was higher there, by 0.13 eV (9%) on average, for a reason that we haven't traced. From each method's conduction edge, 27 two-electron levels of added O, and of N, F or Cl in an O's place, lay on average 0.60 eV higher in r²SCAN than in the RPA with G₀W₀'s edge, and 0.42 higher in HSE06 (20 and 14% of G₀W₀'s gap). DD-PBE0's and HISS's differed from the RPA's by 2 and 4% of it (root mean squares). No energy or level of this defect in an amorphous film was compared with a measurement, so those and their trends with composition are unchecked. In crystals, the enthalpies of making ZnCl₂, GaCl₃ and InCl₃ from their metals' oxides and Cl₂, with O₂ given off, were compared with measured ones, at 298 K and with r²SCAN's harmonic modes. HSE06's were 0.06 eV off for each Cl (a root mean square; 25% of these small enthalpies), within our bar of 0.2 eV, r²SCAN's 28%, DD-PBE0's 24% and HISS's 9%. HSE06's changes between metals were off by 12% of the measured changes, within our bar of 50%. None has dispersion, which would lower these open crystals, so errors may cancel there. HSE06's gap of amorphous InGaZnO₄ is 21% under measured ones, and DD-PBE0's and HISS's are 8 to 9% over."], "members": [{"member": "cell 1, site 124 (In3)", "note": "A form of it settled lower while its hops were searched.", "r²SCAN": 0.49, "HSE06": 0.42, "DD-PBE0": 0.09, "HISS": 0.27, "HSE06, relaxed": 0.39}, {"member": "cell 2, site 159 (In2Zn2)", "r²SCAN": 1.11, "HSE06": 0.82, "DD-PBE0": 0.48, "HISS": 0.4, "HSE06, relaxed": 0.75}, {"member": "cell 3, site 136 (In3Ga)", "r²SCAN": 0.59, "HSE06": 0.43, "DD-PBE0": 0.09, "HISS": 0.06, "HSE06, relaxed": 0.38}, {"member": "cell 4, site 144 (InZn3)", "r²SCAN": 0.9, "HSE06": 0.8, "DD-PBE0": 0.47, "HISS": 0.6, "HSE06, relaxed": 0.75}, {"member": "cell 5, site 107 (In3Zn)", "note": "A form of it settled lower while its hops were searched. The bare vacancy is shallow in r²SCAN.", "r²SCAN": 0.63, "HSE06": 0.49, "DD-PBE0": 0.16, "HISS": 0.24, "HSE06, relaxed": 0.44}, {"member": "cell 6, site 84 (In4)", "note": "A form of it settled lower while its hops were searched.", "r²SCAN": 1.48, "HSE06": 1.26, "DD-PBE0": 0.93, "HISS": 0.99, "HSE06, relaxed": 1.21}, {"member": "cell 7, site 113 (In2Ga)", "note": "A form of it settled lower while its hops were searched.", "r²SCAN": 1.07, "HSE06": 0.88, "DD-PBE0": 0.55, "HISS": 0.53, "HSE06, relaxed": 0.85}, {"member": "cell 8, site 148 (InGa2)", "note": "The bare vacancy is shallow in r²SCAN.", "r²SCAN": 1.34, "DD-PBE0": 0.88, "HISS": 0.97, "HSE06, relaxed": 1.17}]}, {"quantity": "the energy of filling the same site's vacancy from ½Cl₂, from charge 0 to +1, with electrons at the conduction edge, in eV", "methods_and_checks": ["Plane-wave PAW DFT in our DFT code, in periodic amorphous cells of about 72 metal atoms that a learned potential quenched and r²SCAN relaxed. r²SCAN found the structures, and the hybrids are single points there. DD-PBE0 has 1/ε∞ of exact exchange, and HISS is a double range-separated hybrid. Each site is an O that was chosen at random, apart from its cell's others. \"HSE06, relaxed\" is no single point, but has each structure converged again in HSE06. At each charge DFT relaxed starting structures about the site. Where a first round of those gave a form of the wanted sort, with an even number of electrons, a learned potential proposed more. The lowest form of that sort was taken, which needn't be the lowest in the cell. Where hops were searched, it then settled, step by step, into any lower minimum that it reaches with its charge kept, either over less than 0.2 eV or, if that minimum is no hop away, by a way no higher than its lowest hop. The film wasn't annealed about it. At +1 it's the ion Cl⁻ at the chosen O's site, or within 2.5 Å of it. At −1, r²SCAN searched for a form that traps two further electrons on metals, of which one lies within 4.2 Å of that site or of the ion. Where there is none, or the level (+1/−1) lies over the conduction edge, it's a shallow donor as far as this search shows, and any such trap is at most metastable. Its starts had the ion at or beside its site, so that form and level are for an ion that has had no time to diffuse away. Parting into a neutral vacancy and a distant ion is often lower, and is estimated apart, where both were calculated. That adds the vacancy's formation energy to that of the added ion that is its cell's lowest in r²SCAN, with no interaction or barrier. Charge 0 wasn't searched, since all three traps of one electron that we tested gave it to the band in a larger cell. A formation energy has the Fermi level at the same method's conduction edge, counts Cl from ½Cl₂ and O from ½O₂ at rest, and has Kumagai and Oba's correction for a charge's images. A level (q/q′) is the Fermi level at which those charges' lowest forms tie. Unless they say otherwise, levels are counted from the same method's conduction edge in the perfect cell, with its atoms at rest, so a positive one is in the band. The valence edge is that cell's highest filled level, and a level under it means that the holes would rather be in the band. Two charges' forms may lie at different places, and what is calculated from both then includes the energy of that move. A site that has no such form, as one that traps nothing, has no value. At 30 sites of ten such defects in three compositions, r²SCAN's search was repeated with up to twice the starts and other random shakes. Of their 55 forms, 51 kept their energy within 0.05 eV. The other four differed by 0.3 to 0.5 eV (20 to 35% of r²SCAN's mean gap), two each way, so a search can miss a lower form. The two that fell were among the five traps beside F or Cl, so the level (+1/−1) may well be too high, there by 0.15 eV. In cells four times as large, relaxed again in r²SCAN at the lower cutoff and with no new search, 55 formation energies moved by 0.13 eV, and 39 levels by 0.12 (root mean squares; both about 9% of that gap). Those of charged added O, of two holes and of two trapped electrons moved by up to 0.5. At the same structures, 16 r²SCAN levels differed in VASP by 0.04 eV, and 47 formation energies by 0.08 (root mean squares; 3 and 6% of that gap). At 15 sites this defect's formation energy at +1 was higher there, by 0.13 eV (9%) on average, for a reason that we haven't traced. From each method's conduction edge, 27 two-electron levels of added O, and of N, F or Cl in an O's place, lay on average 0.60 eV higher in r²SCAN than in the RPA with G₀W₀'s edge, and 0.42 higher in HSE06 (20 and 14% of G₀W₀'s gap). DD-PBE0's and HISS's differed from the RPA's by 2 and 4% of it (root mean squares). No energy or level of this defect in an amorphous film was compared with a measurement, so those and their trends with composition are unchecked. In crystals, the enthalpies of making ZnCl₂, GaCl₃ and InCl₃ from their metals' oxides and Cl₂, with O₂ given off, were compared with measured ones, at 298 K and with r²SCAN's harmonic modes. HSE06's were 0.06 eV off for each Cl (a root mean square; 25% of these small enthalpies), within our bar of 0.2 eV, r²SCAN's 28%, DD-PBE0's 24% and HISS's 9%. HSE06's changes between metals were off by 12% of the measured changes, within our bar of 50%. None has dispersion, which would lower these open crystals, so errors may cancel there. HSE06's gap of amorphous InGaZnO₄ is 21% under measured ones, and DD-PBE0's and HISS's are 8 to 9% over."], "members": [{"member": "cell 1, site 124 (In3)", "r²SCAN": -2.07, "HSE06": -1.74, "DD-PBE0": -1.46, "HISS": -1.96, "HSE06, relaxed": -1.72}, {"member": "cell 2, site 159 (In2Zn2)", "r²SCAN": -2.75, "HSE06": -2.31, "DD-PBE0": -2.03, "HISS": -2.49, "HSE06, relaxed": -2.2}, {"member": "cell 3, site 136 (In3Ga)", "r²SCAN": -1.72, "HSE06": -1.16, "DD-PBE0": -0.84, "HISS": -0.97, "HSE06, relaxed": -1.09}, {"member": "cell 4, site 144 (InZn3)", "r²SCAN": -2.3, "HSE06": -1.94, "DD-PBE0": -1.66, "HISS": -2.13, "HSE06, relaxed": -1.9}, {"member": "cell 5, site 107 (In3Zn)", "note": "The bare vacancy is shallow in r²SCAN.", "r²SCAN": -2.3, "HSE06": -1.82, "DD-PBE0": -1.54, "HISS": -1.87, "HSE06, relaxed": -1.76}, {"member": "cell 6, site 84 (In4)", "r²SCAN": -3.35, "HSE06": -2.71, "DD-PBE0": -2.41, "HISS": -2.53, "HSE06, relaxed": -2.66}, {"member": "cell 7, site 113 (In2Ga)", "r²SCAN": -2.59, "HSE06": -2.13, "DD-PBE0": -1.83, "HISS": -2.02, "HSE06, relaxed": -2.09}, {"member": "cell 8, site 148 (InGa2)", "note": "The bare vacancy is shallow in r²SCAN.", "r²SCAN": -3.27, "HSE06": -2.82, "DD-PBE0": -2.54, "HISS": -2.94, "HSE06, relaxed": -2.79}], "agreement": {"margin": 0.05, "all methods": {"on_each_member's_sign": {"agree": 8, "disagree": 0}, "on_each_pair's_order": {"agree": 23, "disagree": 3, "too_close_to_tell": 2}}, "HSE06 against r²SCAN": {"on_each_member's_sign": {"agree": 8, "disagree": 0}, "on_each_pair's_order": {"agree": 26, "disagree": 1, "too_close_to_tell": 1}, "mean_difference": 0.465, "mean_absolute_difference_as_percent_of_the_mean_size": 18.3, "mean_absolute_difference_in_changes_between_members_as_percent_of_their_mean_size": 17.3}, "DD-PBE0 against r²SCAN": {"on_each_member's_sign": {"agree": 8, "disagree": 0}, "on_each_pair's_order": {"agree": 26, "disagree": 1, "too_close_to_tell": 1}, "mean_difference": 0.755, "mean_absolute_difference_as_percent_of_the_mean_size": 29.7, "mean_absolute_difference_in_changes_between_members_as_percent_of_their_mean_size": 19.2}, "HISS against r²SCAN": {"on_each_member's_sign": {"agree": 8, "disagree": 0}, "on_each_pair's_order": {"agree": 23, "disagree": 3, "too_close_to_tell": 2}, "mean_difference": 0.43, "mean_absolute_difference_as_percent_of_the_mean_size": 16.9, "mean_absolute_difference_in_changes_between_members_as_percent_of_their_mean_size": 46.7}, "HSE06, relaxed against r²SCAN": {"on_each_member's_sign": {"agree": 8, "disagree": 0}, "on_each_pair's_order": {"agree": 25, "disagree": 1, "too_close_to_tell": 2}, "mean_difference": 0.517, "mean_absolute_difference_as_percent_of_the_mean_size": 20.3, "mean_absolute_difference_in_changes_between_members_as_percent_of_their_mean_size": 19.8}}}, {"quantity": "the energy of filling the same site's vacancy from ½Cl₂, from charge +2 to +1, with electrons at the conduction edge, in eV", "methods_and_checks": ["Plane-wave PAW DFT in our DFT code, in periodic amorphous cells of about 72 metal atoms that a learned potential quenched and r²SCAN relaxed. r²SCAN found the structures, and the hybrids are single points there. DD-PBE0 has 1/ε∞ of exact exchange, and HISS is a double range-separated hybrid. Each site is an O that was chosen at random, apart from its cell's others. \"HSE06, relaxed\" is no single point, but has each structure converged again in HSE06. At each charge DFT relaxed starting structures about the site. Where a first round of those gave a form of the wanted sort, with an even number of electrons, a learned potential proposed more. The lowest form of that sort was taken, which needn't be the lowest in the cell. Where hops were searched, it then settled, step by step, into any lower minimum that it reaches with its charge kept, either over less than 0.2 eV or, if that minimum is no hop away, by a way no higher than its lowest hop. The film wasn't annealed about it. At +1 it's the ion Cl⁻ at the chosen O's site, or within 2.5 Å of it. At −1, r²SCAN searched for a form that traps two further electrons on metals, of which one lies within 4.2 Å of that site or of the ion. Where there is none, or the level (+1/−1) lies over the conduction edge, it's a shallow donor as far as this search shows, and any such trap is at most metastable. Its starts had the ion at or beside its site, so that form and level are for an ion that has had no time to diffuse away. Parting into a neutral vacancy and a distant ion is often lower, and is estimated apart, where both were calculated. That adds the vacancy's formation energy to that of the added ion that is its cell's lowest in r²SCAN, with no interaction or barrier. Charge 0 wasn't searched, since all three traps of one electron that we tested gave it to the band in a larger cell. A formation energy has the Fermi level at the same method's conduction edge, counts Cl from ½Cl₂ and O from ½O₂ at rest, and has Kumagai and Oba's correction for a charge's images. A level (q/q′) is the Fermi level at which those charges' lowest forms tie. Unless they say otherwise, levels are counted from the same method's conduction edge in the perfect cell, with its atoms at rest, so a positive one is in the band. The valence edge is that cell's highest filled level, and a level under it means that the holes would rather be in the band. Two charges' forms may lie at different places, and what is calculated from both then includes the energy of that move. A site that has no such form, as one that traps nothing, has no value. At 30 sites of ten such defects in three compositions, r²SCAN's search was repeated with up to twice the starts and other random shakes. Of their 55 forms, 51 kept their energy within 0.05 eV. The other four differed by 0.3 to 0.5 eV (20 to 35% of r²SCAN's mean gap), two each way, so a search can miss a lower form. The two that fell were among the five traps beside F or Cl, so the level (+1/−1) may well be too high, there by 0.15 eV. In cells four times as large, relaxed again in r²SCAN at the lower cutoff and with no new search, 55 formation energies moved by 0.13 eV, and 39 levels by 0.12 (root mean squares; both about 9% of that gap). Those of charged added O, of two holes and of two trapped electrons moved by up to 0.5. At the same structures, 16 r²SCAN levels differed in VASP by 0.04 eV, and 47 formation energies by 0.08 (root mean squares; 3 and 6% of that gap). At 15 sites this defect's formation energy at +1 was higher there, by 0.13 eV (9%) on average, for a reason that we haven't traced. From each method's conduction edge, 27 two-electron levels of added O, and of N, F or Cl in an O's place, lay on average 0.60 eV higher in r²SCAN than in the RPA with G₀W₀'s edge, and 0.42 higher in HSE06 (20 and 14% of G₀W₀'s gap). DD-PBE0's and HISS's differed from the RPA's by 2 and 4% of it (root mean squares). No energy or level of this defect in an amorphous film was compared with a measurement, so those and their trends with composition are unchecked. In crystals, the enthalpies of making ZnCl₂, GaCl₃ and InCl₃ from their metals' oxides and Cl₂, with O₂ given off, were compared with measured ones, at 298 K and with r²SCAN's harmonic modes. HSE06's were 0.06 eV off for each Cl (a root mean square; 25% of these small enthalpies), within our bar of 0.2 eV, r²SCAN's 28%, DD-PBE0's 24% and HISS's 9%. HSE06's changes between metals were off by 12% of the measured changes, within our bar of 50%. None has dispersion, which would lower these open crystals, so errors may cancel there. HSE06's gap of amorphous InGaZnO₄ is 21% under measured ones, and DD-PBE0's and HISS's are 8 to 9% over."], "members": [{"member": "cell 1, site 124 (In3)", "r²SCAN": -2.31, "HSE06": -2.29, "DD-PBE0": -2.68, "HISS": -3.04}, {"member": "cell 2, site 159 (In2Zn2)", "r²SCAN": -1.96, "HSE06": -1.89, "DD-PBE0": -2.28, "HISS": -2.67, "HSE06, relaxed": -1.93}, {"member": "cell 3, site 136 (In3Ga)", "r²SCAN": -1.41, "HSE06": -1.33, "HISS": -2.01, "HSE06, relaxed": -1.36}, {"member": "cell 4, site 144 (InZn3)", "r²SCAN": -1.96, "HSE06": -1.85, "DD-PBE0": -2.23, "HISS": -2.5, "HSE06, relaxed": -1.89}, {"member": "cell 5, site 107 (In3Zn)", "r²SCAN": -2.01, "HSE06": -1.88, "DD-PBE0": -2.26, "HISS": -2.49, "HSE06, relaxed": -1.89}, {"member": "cell 6, site 84 (In4)", "r²SCAN": -2.48, "HSE06": -2.24, "DD-PBE0": -2.61, "HISS": -2.72, "HSE06, relaxed": -2.29}, {"member": "cell 7, site 113 (In2Ga)", "r²SCAN": -2.32, "HSE06": -2.27, "DD-PBE0": -2.66, "HISS": -2.98, "HSE06, relaxed": -2.27}, {"member": "cell 8, site 148 (InGa2)", "r²SCAN": -0.64, "HSE06": -0.42, "DD-PBE0": -0.79, "HISS": -0.89, "HSE06, relaxed": -0.46}]}, {"quantity": "the barrier of the lowest hop found at charge +1 (Cl moves to another place), in eV", "methods_and_checks": ["Plane-wave PAW DFT in our DFT code, in periodic amorphous cells of about 72 metal atoms that a learned potential quenched and r²SCAN relaxed. r²SCAN found the structures, and the hybrids are single points there. DD-PBE0 has 1/ε∞ of exact exchange, and HISS is a double range-separated hybrid. Each site is an O that was chosen at random, apart from its cell's others. \"HSE06, relaxed\" is no single point, but has each structure converged again in HSE06. At each charge DFT relaxed starting structures about the site. Where a first round of those gave a form of the wanted sort, with an even number of electrons, a learned potential proposed more. The lowest form of that sort was taken, which needn't be the lowest in the cell. Where hops were searched, it then settled, step by step, into any lower minimum that it reaches with its charge kept, either over less than 0.2 eV or, if that minimum is no hop away, by a way no higher than its lowest hop. The film wasn't annealed about it. At +1 it's the ion Cl⁻ at the chosen O's site, or within 2.5 Å of it. At −1, r²SCAN searched for a form that traps two further electrons on metals, of which one lies within 4.2 Å of that site or of the ion. Where there is none, or the level (+1/−1) lies over the conduction edge, it's a shallow donor as far as this search shows, and any such trap is at most metastable. Its starts had the ion at or beside its site, so that form and level are for an ion that has had no time to diffuse away. Parting into a neutral vacancy and a distant ion is often lower, and is estimated apart, where both were calculated. That adds the vacancy's formation energy to that of the added ion that is its cell's lowest in r²SCAN, with no interaction or barrier. Charge 0 wasn't searched, since all three traps of one electron that we tested gave it to the band in a larger cell. A hop moves the defect by over 1.5 Å, or changes which anions are bonded to each other. It keeps its charge all the way, and in r²SCAN has a barrier back of at least 0.15 eV. Ways on which the charge leaves for a band weren't aimed at, and don't count. A move of under 2.5 Å counts only if the ion both loses a metal and gains one. Changing places with an O was hardly searched. A hop may only cross the void that it's in, and leaving that can take several times as much, so the lowest doesn't show how mobile it is. Its hops were aimed at places between the film's atoms. Most leave its own site vacant, though an O may move in. Those by way of a second vacancy, which may be far lower, weren't searched. A hop's barrier is r²SCAN's highest saddle over the start, with no zero-point energy or correction for images. Where it has several, those within 0.1 eV of that one were tested too, and some lower ones, as where its prefactor is large. Its rate adds the waiting time over any of them that lengthens the wait by a quarter or more in some method. An untested one may still be the slowest. A rate is along that one way, and counts no time in any minimum but the start. A hop's end may fall further. A single hop may be undone, so these aren't the activation energies of diffusion. A hop is a site's lowest of its sort in r²SCAN, even where the defect would sooner ionise. A site has no value where none of that sort was converged, and may have none where its search suggests a lower one, so those that have one needn't be typical. Nor has it one in a method in which the hop is shallow, with a filled level at its start or a counted saddle over the conduction edge or within 0.3 eV of it. Of a site's hops that end with the same sort of bonds among anions, only the lowest counts, and none does where a lower way was left unjoined. At 14 sites of seven such defects in two compositions, r²SCAN's search was repeated with about twice the starts and paths. Two, of F and Cl in an O's place, found lower starts and hadn't ended. Of the others' 14 lowest barriers, eight stayed within 0.05 eV, and six fell, by 3 to 23%, so a lower hop is often missed. Converged again in cells four times as large, in r²SCAN at the lower cutoff, 13 barriers moved by 0.06 eV (root mean square; 4% of their mean), and one of them by about 20%. Another, which moves 26 atoms, didn't converge there. At the same structures, 94 r²SCAN barriers, none of them O₂'s, differed in VASP by 0.05 eV (root mean square; 4% of their mean), and the oxide ion's by 9%. Against the RPA at the same structures, 131 barriers of F, Cl, N₂ and the oxide ion differed by 8% in r²SCAN, 4% in HSE06, 5% in DD-PBE0 and 14% in HISS (root mean squares, over their mean of 1.3 eV). These defects' prefactors weren't tested, and nor was the harmonic approximation. We know of no measured barrier or rate that is surely this defect's, so these values are unchecked."], "members": [{"member": "cell 1, site 124 (In3)", "note": "Its own metals are In2. It starts from a lower form than the first search's, into which it settled.", "r²SCAN": 0.23, "HSE06": 0.23, "DD-PBE0": 0.24, "HISS": 0.31, "HSE06, relaxed": 0.22}, {"member": "cell 2, site 159 (In2Zn2)", "r²SCAN": 3.16, "HSE06": 3.16, "DD-PBE0": 3.16, "HISS": 3.2, "HSE06, relaxed": 3.17}, {"member": "cell 3, site 136 (In3Ga)", "r²SCAN": 1.68, "HSE06": 1.61, "DD-PBE0": 1.61, "HISS": 1.6, "HSE06, relaxed": 1.6}, {"member": "cell 4, site 144 (InZn3)", "note": "Its own metals are InZn2.", "r²SCAN": 1.72, "HSE06": 1.74, "DD-PBE0": 1.75, "HISS": 1.83, "HSE06, relaxed": 1.72}, {"member": "cell 5, site 107 (In3Zn)", "note": "Its own metals are In2Zn2. It starts from a lower form than the first search's, into which it settled.", "r²SCAN": 1.87, "HSE06": 1.95, "DD-PBE0": 1.96, "HISS": 2.01, "HSE06, relaxed": 1.95}, {"member": "cell 6, site 84 (In4)", "note": "It starts from a lower form than the first search's, into which it settled.", "r²SCAN": 2.46, "HSE06": 2.28, "DD-PBE0": 2.27, "HISS": 2.1, "HSE06, relaxed": 2.29}, {"member": "cell 7, site 113 (In2Ga)", "note": "Its own metals are InGa. It starts from a lower form than the first search's, into which it settled.", "r²SCAN": 0.94, "HSE06": 1.11, "DD-PBE0": 1.12, "HISS": 1.32}, {"member": "cell 8, site 148 (InGa2)", "HSE06": 1.46, "DD-PBE0": 1.46, "HISS": 1.48, "HSE06, relaxed": 1.46}]}]}